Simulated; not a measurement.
{"formula": "Sr7Sn(BO3)6", "space_group": "R-3", "property": "orbital make-up of the electronic states", "method": {"name": "r²SCAN, with Löwdin's projections of the states", "program": "our DFT code", "known_error": "In our tests on 61 crystals, our DFT code and VASP agreed within 0.05 eV on a centre and 1 point on a share nine times in ten, but another choice of orbitals often changes a share by 10 to 60% of itself, and typically moves a centre by 0.1 eV, or by 0.3 for an early metal's d and 0.7 for a metal's p."}, "notes": ["Our DFT code projects the states on free atoms' orbitals, made orthogonal by Löwdin's method, and our own script averages over energy, so counts and shares are approximate.", "A shell's centre is the mean energy of the middle 80% of its filled states, over all its element's atoms, and its marks are the means around their 10% and 90% points. Its count includes its share of the bonds, so a formally empty shell has one too.", "What a shell has below the lowest energy that is counted, as in the 2s bands of N, O and F, is left out, so its count can be short.", "Energies are from the valence-band top, and states are counted down to −12 eV, or −17 for Sn 5s. A shell may have gaps between its marks, so its centre is a mean and needn't be a level. Weight in a distant band can pull a mark far out, and the centre too.", "The shares of the highest filled and the lowest empty state are means over any states that are degenerate with them. Those within 0.3 eV can differ, since a flatter band nearby can outweigh that state.", "The empty d shell of Sr is projected on for the shares, and not for the counts.", "The d shell of Sr is wide enough to take in part of the neighbours' states, so its weight in the filled states can be too high.", "These states are calculated without spin–orbit coupling, which would split Sn 5p.", "The remaining notes are on the crystal's structure and ground state.", "The gap in r²SCAN is typically 20 to 30% too narrow, by our tests."], "caution": "Some of these results are doubtful; see the notes after them.", "structure": {"cell": {"a": 12.475, "c": 9.244}, "sites": [["Sr", "3a", 0, 0, 0], ["Sr", "18f", 0.0348, 0.4642, 0.3067], ["Sn", "3b", 0, 0, 0.5], ["B", "18f", 0.0561, 0.1953, 0.2453], ["O", "18f", 0.0048, 0.261, 0.1909], ["O", "18f", 0.0294, 0.1559, 0.3903], ["O", "18f", 0.0362, 0.8644, 0.1685]], "relaxed_in": "r²SCAN", "starting_structure": "a calculated one from the Materials Cloud three-dimensional crystals database, as copied in the data set Massive Atomic Diversity"}, "values": {"filled_shells": {"Sn 5s": {"electrons_per_atom": 0.7, "centre_eV": -7.62, "lower_mark_eV": -8.3, "upper_mark_eV": -2.9}, "Sn 5p": {"electrons_per_atom": 1.0, "centre_eV": -5.13, "lower_mark_eV": -6.6, "upper_mark_eV": -1.9}, "B 2p": {"electrons_per_atom": 1.1, "centre_eV": -3.93, "lower_mark_eV": -5.0, "upper_mark_eV": -2.7}, "O 2p": {"electrons_per_atom": 5.1, "centre_eV": -2.3, "lower_mark_eV": -5.1, "upper_mark_eV": -0.4}}, "shares_within_0.3_eV_of_the_valence_band_top_percent": {"O 2p": 94, "Sr 4d": 3, "the rest": 2}, "shares_within_0.3_eV_of_the_conduction_band_bottom_percent": {"Sn 5s": 25, "O 2p": 17, "B 2p": 4, "Sr 4d": 2, "the rest": 51}, "shares_of_the_highest_filled_state_percent": {"O 2p": 96, "Sr 4d": 2, "the rest": 2}, "shares_of_the_lowest_empty_state_percent": {"Sn 5s": 21, "O 2p": 14, "B 2p": 4, "Sr 4d": 2, "the rest": 59}}, "ground_state": {"method": "r²SCAN", "program": "our DFT code", "energy_above_hull_meV_per_atom": 0, "magnetic_order": "none"}, "notes_on_the_results": {"notes": ["The rest of the states lies in shells that aren't named, such as most elements' outer s, or in no orbital, as between the atoms. At the conduction-band bottom it is so large that the named shells are a poor description. Most metals' empty p shells aren't projected on, so their neighbours' counts and shares take in part of that weight."]}, "run_times": {"this_property": ["Our DFT code, r²SCAN single point with density of states, 2 runs (32 atoms, 4×4×4 k-mesh, 8×8×8 k-mesh for the density of states): 46 to 70 s each on 16 vCPUs (AMD EPYC).", "Of these, the runs added for the analysis of the shells used 12 vCPU-minutes.", "Of these, the runs added for the analysis of the band edges used 19 vCPU-minutes."]}}